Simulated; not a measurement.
{"material": "amorphous Ge₃₁Te₅₀S₁₉", "family": "selector and phase-change alloys", "design": {"base": "Te", "second": "Ge", "second_percent": 31, "third": "S", "third_percent": 19, "fourth": null, "fourth_percent": 0}, "nominal_atomic_percent": {"Ge": 31.0, "S": 19.0, "Te": 50.0}, "method": "One cell of this glass, which learned potentials quenched from the melt and DFT then relaxed. One cell's values scatter about the glass's. The melts were cooled under a load, which was chosen to bring six trial glasses near their measured densities. So fast a quench leaves more disorder than a real glass has, and the composition may really crystallise or unmix. VASP then calculated the cells in r²SCAN+rVV10 at one k-point, without spin. A cell counts as relaxed if no force is over 0.15 eV/Å. A learned potential proposes how the ions follow a strain or a field, and directions in which it slides are pinned. That can leave one cell's modulus a fifth too high. The moduli are Voigt's averages, an upper bound. Neighbours are counted within 0.4 Å of the sum of their covalent radii but not across four-membered rings, and their means are over the atoms. The mean bond length averages each kind of bond's median. The formation energy is from the elements' crystals and molecules, whose runs had their own cutoff and k-meshes, with no correction. The electrons' responses are plain r²SCAN's. The spectrum is of independent electrons on a finer mesh, with the empty bands raised by HSE06's shift. Tauc's line is fitted where α is 100,000 to 400,000 per cm. The index is at 1550 nm, from that spectrum alone. The index leaves out the defects' absorption, below the Tauc gap or under 0.25 eV in r²SCAN. A nearly gapless cell's index can be a fifth from the others'.", "check_against_measurements": {"summary": "Against measurements on chalcogenide films and glasses, this method's mean error, and its root-mean-square error in a change, were: density 3% low and 4% (32 cases, and 1 with no value); Young's modulus 14% low and 20% (32 cases); index 7% high and 11% (18 cases); dielectric constant κ 4% high and 24% (8 cases, and 2 with no value); Tauc gap 22% low and 29% (27 cases). Over amorphous materials of all sorts, they were 1% high and 2% for 50 bond lengths, and 1% high and 13% for 53 coordination numbers. Between like materials the Tauc gap did no better than predicting no change. There were too few cases to judge dielectric constant κ. No formation energy or thermal conductivity was compared.", "properties": {"density": {"bar": "met", "least_change_taken_as_resolved": "10%"}, "Young's modulus": {"bar": "missed, with an error in a change of 20%, against a bar of 13% and 44% for predicting no change", "least_change_taken_as_resolved": "22%"}, "refractive index": {"bar": "missed, with an error in a change of 11%, against a bar of 3.5% and 22% for predicting no change", "least_change_taken_as_resolved": "13%"}, "mean bond length": {"bar": "missed, with an error in a change of 2.7% among films, against a bar of 2% and 22% for predicting no change", "least_change_taken_as_resolved": "4%"}, "mean coordination number": {"bar": "missed, with an error in a change of 13% (15% among films), against a bar of 10% and 69% for predicting no change", "least_change_taken_as_resolved": "17%"}}, "failed": {"Tauc gap, between like materials": "an error in a change of 29%, against a bar of 9% and 24% for predicting no change"}}, "atoms_in_the_cell": {"Ge": 31, "S": 19, "Te": 50}, "density_g_per_cm3": 4.856, "youngs_modulus_gpa": 22.241, "mean_coordination": 2.66, "mean_bond_length_angstrom": 2.563, "formation_energy_ev_per_atom": -0.041, "static_dielectric_constant": 21.08, "refractive_index": 3.862, "tauc_gap_ev": 0.754, "bulk_modulus_gpa": 16.461, "shear_modulus_gpa": 8.723, "electronic_dielectric_constant": 12.214, "hse06_gap_between_levels_at_gamma_ev": 0.857, "failures": [], "structure_from_the_learned_potential": {"cubic_cell_side_angstrom": 14.692, "positions_angstrom": {"Ge": [[3.368, 12.088, 1.146], [4.764, 7.285, 3.027], [3.648, 14.42, 12.119], [9.451, 14.59, 8.109], [14.119, 9.551, 10.303], [12.505, 8.751, 6.345], [3.46, 6.555, 9.828], [3.048, 6.401, 13.756], [11.201, 1.177, 13.555], [1.476, 8.519, 5.052], [10.165, 7.87, 7.07], [0.505, 1.187, 8.391], [0.206, 2.246, 5.226], [5.843, 14.37, 7.196], [1.838, 9.583, 8.237], [2.06, 13.413, 10.371], [11.604, 11.491, 8.575], [7.072, 14.419, 10.66], [14.526, 6.368, 11.235], [12.76, 4.43, 0.039], [10.096, 9.321, 11.277], [13.095, 2.419, 1.55], [11.223, 11.839, 4.769], [3.615, 2.501, 7.245], [2.747, 3.205, 11.856], [10.328, 4.362, 3.419], [8.027, 6.102, 4.185], [9.655, 2.172, 10.747], [10.938, 12.689, 1.353], [6.877, 9.891, 1.746], [0.164, 13.027, 13.054]], "S": [[5.244, 9.402, 3.362], [0.022, 14.272, 9.866], [7.869, 1.413, 11.899], [1.492, 11.679, 11.631], [0.584, 0.316, 6.321], [5.792, 0.76, 9.136], [13.205, 0.922, 14.515], [5.802, 5.754, 4.341], [4.539, 1.754, 12.169], [4.269, 0.714, 5.983], [9.088, 4.467, 5.318], [2.562, 1.713, 9.078], [3.201, 9.105, 6.355], [11.507, 1.047, 11.341], [9.339, 2.089, 8.556], [8.722, 13.246, 9.77], [13.327, 10.583, 7.459], [8.824, 5.493, 2.151], [1.366, 5.767, 9.645]], "Te": [[11.984, 10.7, 14.671], [2.37, 14.182, 14.427], [7.345, 1.396, 3.028], [6.422, 9.548, 9.416], [6.006, 12.509, 1.152], [2.692, 9.849, 0.012], [13.5, 3.148, 8.618], [9.35, 10.311, 7.833], [4.402, 3.543, 1.674], [12.152, 11.327, 11.144], [14.67, 11.384, 0.467], [5.632, 12.732, 11.993], [9.481, 14.171, 14.41], [9.133, 11.876, 2.992], [0.276, 8.392, 12.711], [14.135, 4.072, 12.518], [9.052, 8.134, 0.102], [12.519, 7.269, 9.838], [5.388, 14.008, 3.453], [2.611, 12.626, 3.548], [2.527, 12.368, 7.923], [5.365, 6.373, 0.57], [12.642, 13.517, 3.112], [8.684, 8.466, 4.92], [3.688, 9.14, 10.358], [8.1, 14.207, 5.94], [8.918, 10.567, 13.464], [14.572, 7.176, 6.628], [11.117, 7.454, 12.948], [5.154, 11.874, 7.287], [5.718, 3.84, 8.065], [11.858, 13.915, 7.62], [7.569, 7.498, 10.864], [12.676, 5.502, 3.731], [12.398, 9.48, 3.79], [10.289, 3.641, 14.106], [9.873, 4.694, 11.339], [8.612, 5.954, 8.828], [4.633, 5.233, 11.796], [4.557, 6.241, 7.466], [2.23, 3.878, 14.579], [6.468, 2.026, 0.524], [0.367, 10.659, 3.968], [2.064, 3.993, 5.82], [10.91, 1.837, 2.933], [12.462, 2.793, 6.087], [2.242, 6.827, 3.191], [0.655, 1.88, 2.699], [5.427, 9.102, 14.128], [12.725, 6.729, 1.237]]}}, "structure_relaxed_by_dft": {"cubic_cell_side_angstrom": 14.674, "positions_angstrom": {"Ge": [[3.458, 12.107, 1.148], [4.734, 7.165, 3.031], [3.665, 14.396, 12.054], [9.398, 14.58, 8.088], [14.097, 9.659, 10.157], [12.432, 8.726, 6.287], [3.362, 6.538, 9.803], [2.984, 6.409, 13.811], [11.24, 1.227, 13.546], [1.506, 8.454, 4.972], [10.105, 7.761, 6.974], [0.446, 1.208, 8.381], [0.208, 2.233, 5.176], [5.78, 14.327, 7.18], [1.689, 9.498, 8.128], [2.033, 13.408, 10.345], [11.517, 11.471, 8.413], [7.066, 14.355, 10.659], [14.511, 6.368, 11.137], [12.735, 4.497, 0.083], [9.901, 9.532, 11.17], [13.097, 2.473, 1.603], [11.343, 11.83, 4.744], [3.613, 2.542, 7.288], [2.643, 3.164, 11.793], [10.249, 4.198, 3.415], [8.005, 6.035, 4.133], [9.598, 2.203, 10.768], [11.015, 12.658, 1.336], [6.951, 9.758, 1.94], [0.142, 13.12, 13.069]], "S": [[5.12, 9.296, 3.371], [14.658, 14.259, 9.858], [7.808, 1.386, 11.896], [1.417, 11.701, 11.627], [0.571, 0.323, 6.32], [5.717, 0.687, 9.154], [13.242, 0.97, 14.503], [5.786, 5.649, 4.343], [4.503, 1.776, 12.081], [4.225, 0.748, 5.991], [9.056, 4.457, 5.347], [2.499, 1.745, 9.102], [3.201, 8.988, 6.361], [11.49, 1.1, 11.316], [9.267, 2.09, 8.565], [8.743, 13.212, 9.768], [13.302, 10.609, 7.327], [8.75, 5.306, 2.116], [1.318, 5.648, 9.547]], "Te": [[12.119, 10.752, 14.564], [2.404, 14.209, 14.369], [7.257, 1.557, 2.92], [6.173, 9.472, 9.481], [6.12, 12.421, 1.261], [2.906, 9.839, 0.005], [13.493, 3.222, 8.513], [9.305, 10.268, 7.668], [4.323, 3.451, 1.635], [12.072, 11.393, 10.978], [0.047, 11.516, 0.518], [5.64, 12.689, 12.042], [9.535, 14.183, 14.419], [9.199, 11.925, 3.042], [0.584, 8.418, 12.438], [14.082, 4.125, 12.464], [9.049, 8.157, 14.672], [12.491, 7.338, 9.783], [5.438, 14.111, 3.418], [2.66, 12.606, 3.562], [2.46, 12.343, 7.894], [5.369, 6.262, 0.59], [12.752, 13.528, 3.076], [8.765, 8.415, 4.668], [3.478, 9.109, 10.432], [8.044, 14.17, 5.922], [8.985, 10.681, 13.533], [14.537, 7.185, 6.566], [11.074, 7.562, 12.646], [5.083, 11.833, 7.25], [5.722, 3.835, 8.219], [11.798, 13.922, 7.496], [7.342, 7.532, 11.032], [12.629, 5.369, 3.654], [12.435, 9.429, 3.727], [10.288, 3.62, 14.185], [9.743, 4.752, 11.36], [8.327, 5.83, 9.045], [4.501, 5.213, 11.767], [4.559, 6.217, 7.498], [2.104, 3.857, 14.58], [6.345, 1.998, 0.374], [0.456, 10.605, 3.885], [2.066, 3.977, 5.784], [10.962, 1.666, 3.038], [12.405, 2.743, 5.977], [2.214, 6.688, 3.132], [0.674, 1.696, 2.69], [5.597, 8.949, 14.146], [12.64, 6.803, 1.275]]}}, "run_times": ["melt and quench on a learned NEP in LAMMPS, and an anneal on PET-MAD-S 1.6, 6 runs (100 atoms): 714 to 814 s each on 4 vCPUs (Intel Xeon).", "r²SCAN+rVV10 relaxation in VASP, 6 runs (100 atoms): 909 to 1,408 s each on 16 vCPUs (AMD EPYC, Intel Xeon).", "r²SCAN response to a field in VASP, with no result: 191 s on 16 vCPUs (AMD EPYC).", "r²SCAN+rVV10 elastic constants in VASP, 6 runs (100 atoms): 801 to 1,796 s each on 16 vCPUs (AMD EPYC, Intel Xeon).", "HSE06 levels in VASP, 4 runs (100 atoms): 251 to 307 s each on 16 vCPUs (AMD EPYC).", "r²SCAN optical spectrum in VASP, 4 runs (100 atoms): 714 to 1,005 s each on 16 vCPUs (AMD EPYC, Intel Xeon).", "r²SCAN response to a field in VASP, 3 runs (100 atoms): 1,523 to 4,382 s each on 16 vCPUs (AMD EPYC, Intel Xeon).", "r²SCAN+rVV10 force constants in VASP, 3 runs (100 atoms): 652 to 873 s each on 16 vCPUs (AMD EPYC, Intel Xeon)."]}